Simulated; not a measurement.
{"material": "amorphous Al₃₅Hf₂₄Si₂₄Zr₁₇ oxynitride with 9% N", "family": "amorphous high-κ oxides", "design": {"base": "Al", "second": "Hf", "second_percent": 24, "third": "Zr", "third_percent": 17, "fourth": "Si", "fourth_percent": 24, "nitrogen": 9}, "nominal_atomic_percent": {"Al": 12.74, "Hf": 8.74, "N": 5.72, "O": 57.87, "Si": 8.74, "Zr": 6.19}, "method": "One cell of this glass, which learned potentials quenched from the melt and DFT then relaxed. One cell's values scatter about the glass's. Springs kept the hot anions from pairing. So fast a quench leaves more disorder than a real glass has, and the composition may really crystallise or unmix. VASP then calculated the cells in r²SCAN+rVV10 at one k-point, without spin. A learned potential proposes how the ions follow a strain or a field, and directions in which it slides are pinned. That can leave one cell's modulus a fifth too high. The moduli are Voigt's averages, an upper bound. Neighbours are counted within 1.32 times the cation's usual distance to its three nearest anions, and their means are over the cations. The mean bond length averages each kind of bond's median. The formation energy is from the elements' crystals and molecules, with no correction. The electrons' responses are plain r²SCAN's. The spectrum is of independent electrons on a finer mesh, with the empty bands raised by HSE06's shift. Tauc's line is fitted where α is 30,000 to 200,000 per cm, and no gap is given where it ends well below the cells' lowest transitions. The index is at 633 nm, from ε∞ in a finite field, with that spectrum's dispersion.", "check_against_measurements": {"summary": "Against measurements on dense films and bulk glasses of oxides and oxynitrides, this method's mean error, and its root-mean-square error in a change, were: density 1% low and 5% (45 cases); Young's modulus 18% low and 21% (29 cases); index 1% high and 3% (34 cases); dielectric constant κ 3% low and 37% (76 cases); Tauc gap 13% low and 23% (31 cases, and 1 with no value). Over amorphous materials of all sorts, they were 1% high and 2% for 50 bond lengths, and 1% high and 13% for 53 coordination numbers. No formation energy or thermal conductivity was compared.", "properties": {"density": {"bar": "met", "least_change_taken_as_resolved": "12%"}, "Young's modulus": {"bar": "missed, with an error in a change of 21% (23% among films), against a bar of 11% and 64% for predicting no change", "least_change_taken_as_resolved": "26%"}, "refractive index": {"bar": "missed, with an error in a change of 4.1% among films, against a bar of 3.5% and 19% for predicting no change", "least_change_taken_as_resolved": "7%"}, "dielectric constant κ": {"bar": "missed, with an error in a change of 37% (45% among films), against a bar of 15% and 90% for predicting no change", "least_change_taken_as_resolved": "57%"}, "Tauc gap": {"bar": "missed, with an error in a change of 23%, against a bar of 9% and 39% for predicting no change", "least_change_taken_as_resolved": "26%"}, "mean bond length": {"bar": "missed, with an error in a change of 2.7% among films, against a bar of 2% and 22% for predicting no change", "least_change_taken_as_resolved": "4%"}, "mean coordination number": {"bar": "missed, with an error in a change of 13% (15% among films), against a bar of 10% and 69% for predicting no change", "least_change_taken_as_resolved": "17%"}}}, "atoms_in_the_cell": {"Al": 12, "Hf": 9, "N": 6, "O": 57, "Si": 9, "Zr": 6}, "density_g_per_cm3": 5.211, "youngs_modulus_gpa": 106.671, "mean_coordination": 5.167, "mean_bond_length_angstrom": 1.951, "formation_energy_ev_per_atom": -3.128, "static_dielectric_constant": 13.734, "refractive_index": 1.912, "tauc_gap_ev": 4.777, "bulk_modulus_gpa": 89.485, "shear_modulus_gpa": 40.986, "electronic_dielectric_constant": 3.555, "hse06_gap_between_levels_at_gamma_ev": 4.224, "failures": [], "structure_from_the_learned_potential": {"cubic_cell_side_angstrom": 10.61, "positions_angstrom": {"Al": [[8.73, 10.209, 0.809], [7.125, 1.315, 2.421], [2.91, 4.688, 6.43], [7.047, 9.693, 6.928], [2.348, 8.386, 3.839], [4.545, 10.584, 7.635], [3.692, 4.796, 3.199], [0.487, 8.281, 0.638], [6.805, 6.658, 7.839], [2.556, 3.65, 0.532], [0.011, 4.46, 1.144], [8.812, 5.917, 10.306]], "Hf": [[8.513, 4.667, 5.24], [0.291, 0.85, 2.427], [5.795, 6.18, 4.969], [6.103, 9.266, 10.38], [8.786, 1.26, 5.481], [2.415, 0.483, 10.185], [5.512, 2.499, 5.313], [5.485, 10.016, 3.981], [7.64, 7.199, 2.273]], "N": [[6.092, 7.854, 3.639], [9.597, 6.215, 6.025], [5.189, 4.253, 4.146], [3.448, 8.971, 7.904], [7.46, 5.393, 3.55], [1.451, 5.055, 0.228]], "O": [[0.346, 6.394, 8.453], [2.878, 6.353, 7.054], [0.907, 7.478, 4.561], [3.943, 4.093, 10.075], [4.484, 3.936, 6.639], [5.929, 5.066, 8.723], [5.066, 1.585, 6.987], [6.839, 2.985, 2.17], [1.65, 1.884, 4.084], [7.724, 8.813, 1.088], [8.147, 9.851, 5.395], [9.3, 7.689, 3.406], [8.441, 6.118, 8.591], [0.062, 5.43, 2.798], [4.093, 0.956, 4.378], [9.82, 3.219, 4.722], [2.695, 3.734, 2.287], [5.162, 4.986, 1.778], [2.484, 4.66, 4.725], [6.251, 7.529, 9.392], [5.996, 9.953, 8.466], [0.172, 2.899, 2.055], [8.745, 0.952, 1.877], [9.313, 1.823, 9.34], [1.714, 8.755, 10.059], [3.658, 6.586, 3.176], [7.737, 0.024, 10.041], [9.44, 4.341, 10.549], [1.237, 7.813, 2.19], [7.43, 2.944, 5.77], [3.574, 6.896, 9.781], [3.417, 8.265, 5.253], [5.341, 7.623, 1.143], [1.954, 3.976, 7.755], [7.025, 5.554, 6.325], [9.961, 0.524, 4.134], [10.503, 1.476, 6.733], [2.068, 0.7, 1.455], [4.042, 9.546, 10.431], [6.038, 10.601, 2.018], [1.669, 2.435, 10.158], [6.691, 2.328, 9.133], [3.868, 9.067, 2.884], [3.924, 1.215, 9.07], [7.346, 5.947, 0.701], [5.247, 7.155, 6.719], [10.426, 9.892, 0.975], [6.769, 1.128, 4.198], [9.785, 4.086, 7.556], [1.114, 0.517, 8.596], [1.746, 10.058, 3.86], [5.509, 9.911, 6.014], [9.787, 7.118, 0.57], [2.31, 0.46, 6.253], [7.955, 0.642, 7.414], [0.178, 9.393, 6.685], [7.804, 8.088, 7.063]], "Si": [[7.866, 1.258, 8.938], [3.232, 8.466, 9.496], [4.7, 7.712, 2.61], [6.303, 4.336, 2.784], [0.189, 7.025, 3.186], [2.502, 0.636, 4.633], [0.879, 0.178, 7.03], [3.698, 7.76, 6.74], [9.743, 5.717, 7.631]], "Zr": [[5.372, 5.843, 10.441], [0.932, 3.681, 3.807], [0.267, 2.668, 8.569], [4.971, 3.072, 8.52], [9.476, 8.285, 5.672], [2.043, 5.616, 9.068]]}}, "structure_relaxed_by_dft": {"cubic_cell_side_angstrom": 10.589, "positions_angstrom": {"Al": [[8.737, 10.173, 0.823], [7.132, 1.348, 2.363], [2.902, 4.696, 6.419], [6.972, 9.677, 6.915], [2.386, 8.353, 3.831], [4.507, 0.007, 7.665], [3.692, 4.781, 3.178], [0.491, 8.222, 0.645], [6.787, 6.662, 7.83], [2.54, 3.628, 0.524], [10.571, 4.406, 1.135], [8.792, 5.879, 10.264]], "Hf": [[8.504, 4.634, 5.274], [0.31, 0.798, 2.471], [5.753, 6.122, 4.98], [6.104, 9.265, 10.399], [8.744, 1.261, 5.45], [2.383, 0.481, 10.171], [5.485, 2.489, 5.305], [5.637, 9.993, 4.026], [7.652, 7.147, 2.258]], "N": [[6.135, 7.814, 3.682], [9.563, 6.266, 5.969], [5.184, 4.188, 4.106], [3.443, 8.963, 7.925], [7.44, 5.352, 3.561], [1.413, 5.019, 0.205]], "O": [[0.363, 6.418, 8.425], [2.891, 6.348, 7.056], [0.941, 7.456, 4.548], [3.931, 4.097, 10.066], [4.504, 4.0, 6.594], [5.928, 5.069, 8.707], [4.96, 1.633, 6.996], [6.84, 3.003, 2.047], [1.631, 1.852, 4.085], [7.74, 8.772, 1.088], [7.896, 9.818, 5.242], [9.301, 7.67, 3.382], [8.436, 6.138, 8.56], [0.045, 5.396, 2.791], [4.122, 0.948, 4.366], [9.742, 3.147, 4.654], [2.665, 3.736, 2.279], [5.137, 4.987, 1.784], [2.483, 4.646, 4.712], [6.248, 7.524, 9.393], [5.983, 9.972, 8.475], [0.168, 2.865, 2.058], [8.769, 0.943, 1.892], [9.282, 1.825, 9.272], [1.704, 8.726, 10.053], [3.695, 6.581, 3.219], [7.76, 0.002, 10.02], [9.423, 4.292, 10.47], [1.272, 7.755, 2.177], [7.401, 2.935, 5.819], [3.579, 6.891, 9.801], [3.405, 8.249, 5.269], [5.385, 7.599, 1.18], [1.958, 3.976, 7.743], [7.012, 5.553, 6.324], [9.94, 0.382, 4.185], [10.472, 1.541, 6.709], [2.064, 0.721, 1.466], [4.04, 9.525, 10.459], [6.09, 10.566, 1.994], [1.647, 2.424, 10.133], [6.662, 2.283, 9.099], [3.939, 9.072, 2.934], [3.907, 1.223, 9.1], [7.341, 5.894, 0.696], [5.255, 7.168, 6.725], [10.426, 9.832, 1.01], [6.782, 1.221, 4.142], [9.762, 4.139, 7.458], [1.096, 0.527, 8.569], [1.77, 10.022, 3.814], [5.423, 9.95, 6.047], [9.758, 7.063, 0.585], [2.279, 0.432, 6.223], [7.949, 0.602, 7.36], [0.053, 9.442, 6.662], [7.779, 8.105, 7.036]], "Si": [[7.846, 1.221, 8.896], [3.234, 8.458, 9.513], [4.746, 7.712, 2.653], [6.303, 4.311, 2.758], [0.213, 6.99, 3.188], [2.531, 0.614, 4.607], [0.834, 0.215, 7.002], [3.699, 7.766, 6.754], [9.736, 5.778, 7.578]], "Zr": [[5.366, 5.835, 10.435], [0.926, 3.658, 3.799], [0.245, 2.717, 8.555], [4.965, 3.093, 8.504], [9.384, 8.326, 5.592], [2.047, 5.63, 9.065]]}}, "run_times": ["melt and quench on the learned potential PET-MAD-S 1.6, 6 runs (96 to 104 atoms): 6,034 to 7,169 s each on 4 vCPUs (AMD EPYC).", "r²SCAN+rVV10 relaxation in VASP, 6 runs (96 to 104 atoms): 199 to 692 s each on 16 vCPUs (AMD EPYC, Intel Xeon).", "r²SCAN response to a field in VASP, 4 runs (96 to 99 atoms): 720 to 1,492 s each on 16 vCPUs (AMD EPYC, Intel Xeon).", "r²SCAN+rVV10 force constants in VASP, 4 runs (96 to 99 atoms): 393 to 533 s each on 16 vCPUs (AMD EPYC, Intel Xeon).", "r²SCAN+rVV10 elastic constants in VASP, 6 runs (96 to 104 atoms): 656 to 1,189 s each on 16 vCPUs (AMD EPYC, Intel Xeon).", "HSE06 levels in VASP, 4 runs (96 to 99 atoms): 104 to 183 s each on 16 vCPUs (AMD EPYC, Intel Xeon).", "r²SCAN optical spectrum in VASP, 4 runs (96 to 99 atoms): 379 to 700 s each on 16 vCPUs (AMD EPYC, Intel Xeon)."]}